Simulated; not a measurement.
{"material": "VPt on Ge(110)", "family": "metallic compounds on silicon and germanium", "design": {"semiconductor": "Ge", "face": "(110)", "contact": "VPt"}, "name": "VPt on Ge(110)", "semiconductor": "Ge", "semiconductor_face": "(110)", "contact": "VPt", "contact_structure": "relaxed from COD 1538690", "contact_space_group": "P4/mmm", "spin": "none, so any magnetic order is left out", "terminating_element": null, "segregated_element": null, "method": "Periodic cells of alternating semiconductor and contact, each with two interfaces and its own orientation of the contact, which takes the strain. The learned potential PET-MAD chose each cell's endings and arrangement. Our DFT code then relaxed all but the semiconductor's middle in r²SCAN (PAW, 480 eV). A barrier joins r²SCAN's Fermi level to the bulk's HSE06 band edges through the electrostatic potential in that middle, with spin–orbit coupling in the valence edge. It and the interface energy are means of the cell's two interfaces. The interface energy is against the bulk semiconductor and the strained contact, whose strain energy is the learned potential's, at the chemical potentials given, which are in the middle of any range that is left free, and against the pure element for any added atoms. That with no reservoir has each cell at the potentials that favour it least, of those that the two crystals allow. A relaxation has settled once its forces are under 0.12 eV/Å and the next step promises under 0.03 eV, or once they are under 0.35 eV/Å and two steps have gained under 0.03 eV.", "check_against_measurements": {"summary": "This method failed its comparison with measurements on such contacts. Against published barriers of 12 compound contacts on Si and Ge, half of them sputtered nitrides and most with one reading, it was 0.30 eV off (root mean square). The difference between two contacts was 0.36 eV off, which is worse than the 0.26 eV of predicting none, and had the right sign in only 7 of 18 pairs that differ by 0.2 eV or more. Three of the nitrides, including the worst miss, had an amorphous layer at the interface, which the calculation lacks, but it fails without them too. SiGe and interface energies are unchecked. So these values are this method's, and aren't known to be a real contact's.", "properties": {}}, "known_limit": "In the comparison with measurements, six of the seven contacts on Ge whose electron barriers were calculated under 0.35 eV measure 0.49 to 0.60 eV. So a low calculated electron barrier on Ge, or a high one for holes, is probably not a real contact's.", "notes": ["every interface is clean and at 0 K; the search lets the outer 3 to 4 Å of each crystal mix, which for a reactive metal can take up most or all of the contact, as that may be only 11 Å thick", "the search is short and can miss the lowest arrangement, and the barriers have no image lowering or band bending", "the k-mesh is shifted to leave out the zone's centre, so states at a band's very edge aren't sampled; a negative barrier means that the Fermi level lies in the band, and its size is rough", "VASP supplied the band edges' small steps from the k-mesh to the true extrema, and the spin–orbit shift"], "caution": "Some of these results are doubtful; see the notes after them.", "electron_barrier_eV": 0.51, "hole_barrier_eV": 0.15, "hse06_band_gap_eV": 0.65, "interface_energy_J_per_m2": 0.71, "interface_energy_with_no_reservoir_J_per_m2": 1.19, "values_are": "means over the cells", "cells_without_a_result": 0, "barrier_standard_error_eV": 0.07, "barrier_standard_error_is": "from the 0.14 eV by which such a contact's cells usually scatter", "chemical_potentials_against_the_elements_eV": {"Ge": 0.0, "V": -0.62, "Pt": -0.62}, "cells": [{"contact_face": "(100)", "contact_strains_percent": [-0.4, -2.6], "area_angstrom2": 91.1, "formula": "Ge104Pt54V45", "electron_barrier_eV": 0.55, "hole_barrier_eV": 0.1, "interface_energy_J_per_m2": 0.63, "k_mesh": [4, 2, 1], "largest_force_eV_per_angstrom": 0.036, "relaxation_settled": true, "thickest_mixed_layer_angstrom": 0.0, "contact_atoms": 99, "contact_atoms_over_3.6_angstrom_from_the_semiconductors": 63, "structure_from_the_learned_potential": {"lattice_angstrom": [[8.027, 0.0, 0.0], [0.0, 11.351, 0.0], [3.996, 3.771, 41.405]], "species": ["Pt", "Pt", "Pt", "Pt", "Pt", "Pt", "Pt", "Pt", "Pt", "V", "V", "V", "V", "V", "V", "V", "V", "V", "Pt", "Pt", "Pt", "Pt", "Pt", "Pt", "Pt", "Pt", "Pt", "Ge", "Ge", "Ge", "Ge", "Ge", "Ge", "Ge", "Ge", "Ge", "Ge", "Ge", "Ge", "Ge", "Ge", "Ge", "Ge", "Ge", "Ge", "Ge", "Ge", "Ge", "Ge", "Ge", "Ge", "Ge", "Ge", "Ge", "Ge", "Ge", "Ge", "Ge", "Ge", "Ge", "Ge", "Ge", "Ge", "Ge", "Ge", "Ge", "Ge", "Ge", "Ge", "Ge", "Ge", "Ge", "Ge", "Ge", "Ge", "Ge", "Ge", "Ge", "Ge", "Ge", "Ge", "Ge", "Ge", "Ge", "Ge", "Ge", "Ge", "Ge", "Ge", "Ge", "Ge", "Ge", "Ge", "Ge", "Ge", "Ge", "Ge", "Ge", "Ge", "Ge", "Ge", "Ge", "Ge", "Ge", "Ge", "Ge", "Ge", "Ge", "Ge", "Ge", "Ge", "Ge", "Ge", "Ge", "Ge", "Ge", "Ge", "Ge", "Ge", "Ge", "Ge", "Ge", "Ge", "Ge", "Ge", "Ge", "Ge", "Ge", "Ge", "Ge", "Ge", "Pt", "Pt", "Pt", "Pt", "Pt", "Pt", "Pt", "Pt", "Pt", "V", "V", "V", "V", "V", "V", "V", "V", "V", "Pt", "Pt", "Pt", "Pt", "Pt", "Pt", "Pt", "Pt", "Pt", "V", "V", "V", "V", "V", "V", "V", "V", "V", "Pt", "Pt", "Pt", "Pt", "Pt", "Pt", "Pt", "Pt", "Pt", "V", "V", "V", "V", "V", "V", "V", "V", "V", "Pt", "Pt", "Pt", "Pt", "Pt", "Pt", "Pt", "Pt", "Pt", "V", "V", "V", "V", "V", "V", "V", "V", "V"], "cartesian_positions_angstrom": [[5.024, 3.553, -16.66], [2.348, 3.59, -16.621], [7.7, 3.517, -16.622], [7.691, 7.424, -16.59], [5.026, 7.411, -16.609], [2.356, 11.03, -16.591], [5.021, 11.046, -16.608], [2.337, 7.361, -16.591], [7.711, 11.097, -16.59], [3.785, 5.449, -15.451], [6.26, 1.655, -15.452], [0.853, 5.44, -15.41], [1.164, 1.663, -15.408], [6.389, 5.415, -15.259], [3.658, 1.685, -15.262], [1.009, 9.225, -15.077], [3.633, 9.154, -15.135], [6.416, 9.3, -15.135], [5.02, 3.549, -13.902], [7.727, 3.131, -13.772], [2.312, 3.978, -13.769], [7.657, 7.293, -13.832], [5.0, 7.253, -13.891], [2.384, 11.162, -13.837], [5.04, -0.149, -13.891], [2.314, 7.0, -13.85], [7.727, 0.112, -13.845], [1.698, 1.868, -12.637], [0.314, 5.232, -12.636], [6.034, 1.74, -12.556], [4.011, 5.357, -12.554], [2.048, 8.57, -12.022], [7.987, 9.884, -12.023], [6.002, 8.408, -11.97], [4.03, 10.048, -11.972], [0.091, 5.708, -10.134], [1.916, 1.39, -10.133], [6.016, 1.364, -10.076], [4.017, 5.736, -10.077], [7.989, 11.268, -9.962], [2.043, 7.182, -9.963], [6.067, 7.055, -9.951], [3.969, 0.044, -9.95], [1.987, 2.817, -8.099], [0.019, 4.28, -8.1], [6.033, 2.848, -8.093], [3.999, 4.249, -8.095], [6.02, 8.508, -7.996], [4.016, 9.939, -7.996], [2.013, 8.541, -7.964], [8.022, 9.906, -7.963], [6.02, 7.095, -6.02], [6.02, 1.419, -6.02], [2.007, 7.095, -6.02], [2.007, 1.419, -6.02], [0.0, 0.0, -6.02], [0.0, 5.676, -6.02], [4.013, 0.0, -6.02], [4.013, 5.676, -6.02], [0.0, 9.932, -4.013], [0.0, 4.257, -4.013], [4.013, 9.932, -4.013], [4.013, 4.257, -4.013], [2.007, 2.838, -4.013], [2.007, 8.514, -4.013], [6.02, 2.838, -4.013], [6.02, 8.514, -4.013], [2.007, 1.419, -2.007], [2.007, 7.095, -2.007], [6.02, 1.419, -2.007], [6.02, 7.095, -2.007], [4.013, 5.676, -2.007], [4.013, 0.0, -2.007], [0.0, 5.676, -2.007], [0.0, 0.0, -2.007], [4.013, 4.257, 0.0], [4.013, 9.932, 0.0], [0.0, 4.257, 0.0], [0.0, 9.932, 0.0], [6.02, 8.514, 0.0], [6.02, 2.838, 0.0], [2.007, 8.514, 0.0], [2.007, 2.838, 0.0], [6.02, 7.095, 2.007], [6.02, 1.419, 2.007], [2.007, 7.095, 2.007], [2.007, 1.419, 2.007], [0.0, 0.0, 2.007], [0.0, 5.676, 2.007], [4.013, 0.0, 2.007], [4.013, 5.676, 2.007], [0.0, 9.932, 4.013], [0.0, 4.257, 4.013], [4.013, 9.932, 4.013], [4.013, 4.257, 4.013], [2.007, 2.838, 4.013], [2.007, 8.514, 4.013], [6.02, 2.838, 4.013], [6.02, 8.514, 4.013], [2.007, 1.419, 6.02], [2.007, 7.095, 6.02], [6.02, 1.419, 6.02], [6.02, 7.095, 6.02], [4.013, 5.676, 6.02], [4.013, 0.0, 6.02], [0.0, 5.676, 6.02], [0.0, 0.0, 6.02], [4.006, 9.902, 7.961], [6.025, 8.541, 7.963], [8.026, 9.938, 7.996], [2.003, 8.506, 7.997], [8.011, 4.248, 8.097], [2.018, 2.845, 8.096], [4.03, 4.278, 8.101], [5.999, 2.816, 8.1], [7.98, 0.036, 9.953], [2.054, 7.05, 9.951], [3.973, 11.26, 9.96], [6.058, 7.181, 9.962], [2.001, 1.357, 10.077], [0.004, 5.734, 10.082], [5.926, 1.381, 10.131], [4.106, 5.707, 10.136], [0.017, 10.039, 11.977], [1.992, 8.399, 11.972], [3.974, 9.878, 12.026], [6.061, 8.562, 12.026], [2.023, 1.732, 12.556], [8.021, 5.352, 12.56], [4.34, 5.235, 12.638], [5.694, 1.852, 12.635], [3.712, 0.113, 13.843], [6.32, 6.976, 13.842], [1.026, -0.156, 13.897], [6.396, 11.153, 13.841], [0.981, 7.251, 13.894], [3.638, 7.291, 13.835], [6.324, 3.956, 13.771], [3.713, 3.131, 13.774], [1.003, 3.537, 13.901], [2.395, 9.294, 15.145], [7.64, 9.149, 15.153], [5.016, 9.218, 15.087], [7.663, 1.678, 15.264], [2.366, 5.405, 15.254], [5.174, 1.659, 15.411], [4.856, 5.426, 15.407], [7.792, 5.435, 15.45], [2.244, 1.65, 15.456], [3.69, 11.09, 16.593], [1.001, 11.042, 16.614], [6.341, 7.345, 16.589], [6.361, 11.027, 16.595], [1.004, 7.396, 16.611], [3.669, 7.41, 16.592], [3.678, 3.505, 16.626], [6.354, 3.58, 16.627], [1.002, 3.542, 16.665], [4.986, 5.456, 17.992], [5.041, 1.631, 18.003], [5.013, 9.212, 17.983], [2.347, 5.459, 17.946], [2.323, 1.62, 18.022], [2.351, 9.226, 18.0], [7.708, 5.467, 18.014], [7.679, 1.625, 17.96], [7.677, 9.2, 17.995], [6.349, 7.339, 19.346], [6.352, 3.554, 19.351], [6.352, 11.083, 19.345], [3.674, 7.338, 19.346], [3.676, 3.55, 19.351], [3.679, 11.087, 19.345], [1.003, 7.345, 19.348], [1.0, 3.549, 19.361], [0.998, 11.082, 19.349], [5.011, 5.433, 20.705], [5.015, 1.648, 20.668], [5.007, 9.214, 20.738], [2.332, 5.43, 20.704], [2.336, 1.648, 20.67], [2.339, 9.218, 20.739], [7.69, 5.435, 20.704], [7.683, 1.645, 20.668], [7.687, 9.216, 20.737], [6.349, 7.316, 22.059], [6.35, 3.527, 22.062], [6.346, 11.128, 22.063], [3.673, 7.313, 22.059], [3.676, 3.526, 22.062], [3.672, 11.131, 22.064], [0.998, 7.317, 22.049], [0.994, 3.522, 22.06], [1.0, 11.134, 22.06], [5.036, 5.408, 23.418], [5.008, 1.651, 23.417], [4.982, 9.234, 23.406], [2.315, 5.397, 23.393], [2.345, 1.664, 23.406], [2.343, 9.239, 23.451], [7.676, 5.403, 23.463], [7.671, 1.637, 23.401], [7.701, 9.245, 23.388]]}, "structure_relaxed_in_r2scan": {"lattice_angstrom": [[8.027, 0.0, 0.0], [0.0, 11.351, 0.0], [4.007, 3.775, 41.322]], "species": ["Pt", "Pt", "Pt", "Pt", "Pt", "Pt", "Pt", "Pt", "Pt", "V", "V", "V", "V", "V", "V", "V", "V", "V", "Pt", "Pt", "Pt", "Pt", "Pt", "Pt", "Pt", "Pt", "Pt", "Ge", "Ge", "Ge", "Ge", "Ge", "Ge", "Ge", "Ge", "Ge", "Ge", "Ge", "Ge", "Ge", "Ge", "Ge", "Ge", "Ge", "Ge", "Ge", "Ge", "Ge", "Ge", "Ge", "Ge", "Ge", "Ge", "Ge", "Ge", "Ge", "Ge", "Ge", "Ge", "Ge", "Ge", "Ge", "Ge", "Ge", "Ge", "Ge", "Ge", "Ge", "Ge", "Ge", "Ge", "Ge", "Ge", "Ge", "Ge", "Ge", "Ge", "Ge", "Ge", "Ge", "Ge", "Ge", "Ge", "Ge", "Ge", "Ge", "Ge", "Ge", "Ge", "Ge", "Ge", "Ge", "Ge", "Ge", "Ge", "Ge", "Ge", "Ge", "Ge", "Ge", "Ge", "Ge", "Ge", "Ge", "Ge", "Ge", "Ge", "Ge", "Ge", "Ge", "Ge", "Ge", "Ge", "Ge", "Ge", "Ge", "Ge", "Ge", "Ge", "Ge", "Ge", "Ge", "Ge", "Ge", "Ge", "Ge", "Ge", "Ge", "Ge", "Ge", "Ge", "Pt", "Pt", "Pt", "Pt", "Pt", "Pt", "Pt", "Pt", "Pt", "V", "V", "V", "V", "V", "V", "V", "V", "V", "Pt", "Pt", "Pt", "Pt", "Pt", "Pt", "Pt", "Pt", "Pt", "V", "V", "V", "V", "V", "V", "V", "V", "V", "Pt", "Pt", "Pt", "Pt", "Pt", "Pt", "Pt", "Pt", "Pt", "V", "V", "V", "V", "V", "V", "V", "V", "V", "Pt", "Pt", "Pt", "Pt", "Pt", "Pt", "Pt", "Pt", "Pt", "V", "V", "V", "V", "V", "V", "V", "V", "V"], "cartesian_positions_angstrom": [[5.018, 3.548, -16.647], [2.343, 3.571, -16.604], [7.693, 3.525, -16.606], [7.686, 7.391, -16.584], [5.023, 7.362, -16.609], [2.349, 11.065, -16.584], [5.012, 11.096, -16.607], [2.334, 7.335, -16.601], [7.702, 11.123, -16.597], [3.757, 5.435, -15.394], [6.278, 1.667, -15.389], [0.876, 5.427, -15.36], [1.132, 1.674, -15.354], [6.395, 5.411, -15.181], [3.638, 1.692, -15.182], [1.006, 9.228, -15.094], [3.664, 9.144, -15.163], [6.369, 9.31, -15.169], [5.017, 3.55, -13.903], [7.719, 3.177, -13.743], [2.315, 3.923, -13.745], [7.657, 7.315, -13.838], [4.998, 7.262, -13.884], [2.378, 11.14, -13.838], [5.038, -0.16, -13.884], [2.306, 7.053, -13.866], [7.729, 0.048, -13.862], [1.674, 1.836, -12.594], [0.333, 5.267, -12.598], [6.048, 1.749, -12.527], [3.984, 5.354, -12.529], [2.062, 8.59, -11.992], [7.972, 9.854, -11.996], [5.989, 8.394, -11.939], [4.043, 10.053, -11.944], [0.091, 5.725, -10.113], [1.917, 1.368, -10.112], [6.029, 1.358, -10.056], [4.004, 5.734, -10.057], [7.989, 11.245, -9.948], [2.045, 7.198, -9.945], [6.053, 7.05, -9.927], [3.981, 0.042, -9.928], [1.984, 2.818, -8.086], [0.023, 4.276, -8.087], [6.038, 2.856, -8.085], [3.997, 4.237, -8.085], [6.018, 8.51, -7.986], [4.016, 9.936, -7.986], [2.015, 8.55, -7.952], [8.019, 9.895, -7.952], [6.02, 7.095, -6.02], [6.02, 1.419, -6.02], [2.007, 7.095, -6.02], [2.007, 1.419, -6.02], [0.0, 0.0, -6.02], [0.0, 5.676, -6.02], [4.013, 0.0, -6.02], [4.013, 5.676, -6.02], [0.0, 9.932, -4.013], [0.0, 4.257, -4.013], [4.013, 9.932, -4.013], [4.013, 4.257, -4.013], [2.007, 2.838, -4.013], [2.007, 8.514, -4.013], [6.02, 2.838, -4.013], [6.02, 8.514, -4.013], [2.007, 1.419, -2.007], [2.007, 7.095, -2.007], [6.02, 1.419, -2.007], [6.02, 7.095, -2.007], [4.013, 5.676, -2.007], [4.013, 0.0, -2.007], [0.0, 5.676, -2.007], [0.0, 0.0, -2.007], [4.013, 4.257, 0.0], [4.013, 9.932, 0.0], [0.0, 4.257, 0.0], [0.0, 9.932, 0.0], [6.02, 8.514, 0.0], [6.02, 2.838, 0.0], [2.007, 8.514, 0.0], [2.007, 2.838, 0.0], [6.02, 7.095, 2.007], [6.02, 1.419, 2.007], [2.007, 7.095, 2.007], [2.007, 1.419, 2.007], [0.0, 0.0, 2.007], [0.0, 5.676, 2.007], [4.013, 0.0, 2.007], [4.013, 5.676, 2.007], [0.0, 9.932, 4.013], [0.0, 4.257, 4.013], [4.013, 9.932, 4.013], [4.013, 4.257, 4.013], [2.007, 2.838, 4.013], [2.007, 8.514, 4.013], [6.02, 2.838, 4.013], [6.02, 8.514, 4.013], [2.007, 1.419, 6.02], [2.007, 7.095, 6.02], [6.02, 1.419, 6.02], [6.02, 7.095, 6.02], [4.013, 5.676, 6.02], [4.013, 0.0, 6.02], [0.0, 5.676, 6.02], [0.0, 0.0, 6.02], [4.005, 9.896, 7.953], [6.028, 8.55, 7.953], [8.028, 9.936, 7.988], [2.004, 8.51, 7.987], [8.009, 4.238, 8.086], [2.023, 2.857, 8.086], [4.036, 4.276, 8.087], [5.997, 2.818, 8.088], [7.994, 0.044, 9.93], [2.038, 7.053, 9.931], [3.975, 11.247, 9.948], [6.057, 7.2, 9.95], [2.015, 1.36, 10.06], [-0.01, 5.735, 10.059], [5.929, 1.37, 10.116], [4.102, 5.726, 10.114], [0.029, 10.051, 11.944], [1.976, 8.392, 11.948], [3.958, 9.855, 11.996], [6.073, 8.59, 12.0], [2.035, 1.74, 12.533], [7.997, 5.345, 12.53], [4.345, 5.258, 12.597], [5.685, 1.826, 12.602], [3.713, 0.042, 13.87], [6.316, 7.042, 13.866], [1.022, -0.169, 13.889], [6.389, 11.13, 13.843], [0.981, 7.254, 13.889], [3.64, 7.304, 13.843], [6.326, 3.918, 13.746], [3.703, 3.171, 13.751], [1.001, 3.543, 13.908], [2.354, 9.3, 15.17], [7.676, 9.135, 15.177], [5.012, 9.217, 15.1], [7.65, 1.682, 15.186], [2.381, 5.402, 15.186], [5.142, 1.666, 15.366], [4.886, 5.419, 15.359], [7.767, 5.426, 15.394], [2.261, 1.658, 15.399], [3.684, 11.109, 16.606], [0.995, 11.083, 16.614], [6.343, 7.321, 16.602], [6.359, 11.054, 16.59], [1.006, 7.348, 16.613], [3.669, 7.378, 16.59], [3.675, 3.523, 16.61], [6.352, 3.568, 16.612], [1.0, 3.546, 16.653], [4.997, 5.44, 17.926], [5.028, 1.642, 17.914], [5.014, 9.218, 17.908], [2.346, 5.439, 17.893], [2.33, 1.636, 17.947], [2.335, 9.234, 17.923], [7.695, 5.447, 17.958], [7.681, 1.644, 17.882], [7.692, 9.202, 17.919], [6.348, 7.329, 19.309], [6.35, 3.543, 19.326], [6.352, 11.11, 19.303], [3.674, 7.331, 19.3], [3.675, 3.536, 19.32], [3.678, 11.108, 19.32], [1.003, 7.33, 19.31], [0.998, 3.541, 19.329], [0.997, 11.107, 19.316], [5.012, 5.434, 20.664], [5.012, 1.648, 20.68], [5.013, 9.22, 20.647], [2.339, 5.432, 20.654], [2.338, 1.648, 20.677], [2.339, 9.22, 20.663], [7.686, 5.436, 20.674], [7.686, 1.648, 20.665], [7.687, 9.22, 20.651], [6.35, 7.332, 22.008], [6.351, 3.537, 22.028], [6.347, 11.111, 22.007], [3.675, 7.325, 22.002], [3.677, 3.539, 22.019], [3.673, 11.109, 22.025], [1.0, 7.327, 21.999], [0.995, 3.538, 22.017], [1.001, 11.112, 22.012], [5.029, 5.428, 23.402], [5.012, 1.649, 23.42], [4.997, 9.225, 23.413], [2.33, 5.421, 23.37], [2.333, 1.665, 23.408], [2.344, 9.224, 23.445], [7.679, 5.428, 23.436], [7.69, 1.634, 23.405], [7.695, 9.232, 23.379]]}}, {"contact_face": "(100)", "contact_strains_percent": [-0.4, -2.6], "area_angstrom2": 91.1, "formula": "Ge103Pt55V45", "electron_barrier_eV": 0.54, "hole_barrier_eV": 0.11, "interface_energy_J_per_m2": 0.77, "k_mesh": [4, 2, 1], "largest_force_eV_per_angstrom": 0.111, "relaxation_settled": true, "thickest_mixed_layer_angstrom": 0.1, "contact_atoms": 100, "contact_atoms_over_3.6_angstrom_from_the_semiconductors": 65, "structure_from_the_learned_potential": {"lattice_angstrom": [[8.027, 0.0, 0.0], [0.0, 11.351, 0.0], [-2.361, 0.34, 41.366]], "species": ["Pt", "Pt", "Pt", "Pt", "Pt", "Pt", "Pt", "Pt", "Pt", "V", "V", "V", "V", "V", "V", "V", "V", "V", "Pt", "Pt", "Pt", "Pt", "Pt", "Pt", "Pt", "Pt", "Pt", "Ge", "Ge", "Ge", "Ge", "Ge", "Pt", "Ge", "Ge", "Ge", "Ge", "Ge", "Ge", "Ge", "Ge", "Ge", "Ge", "Ge", "Ge", "Ge", "Ge", "Ge", "Ge", "Ge", "Ge", "Ge", "Ge", "Ge", "Ge", "Ge", "Ge", "Ge", "Ge", "Ge", "Ge", "Ge", "Ge", "Ge", "Ge", "Ge", "Ge", "Ge", "Ge", "Ge", "Ge", "Ge", "Ge", "Ge", "Ge", "Ge", "Ge", "Ge", "Ge", "Ge", "Ge", "Ge", "Ge", "Ge", "Ge", "Ge", "Ge", "Ge", "Ge", "Ge", "Ge", "Ge", "Ge", "Ge", "Ge", "Ge", "Ge", "Ge", "Ge", "Ge", "Ge", "Ge", "Ge", "Ge", "Ge", "Ge", "Ge", "Ge", "Ge", "Ge", "Ge", "Ge", "Ge", "Ge", "Ge", "Ge", "Ge", "Ge", "Ge", "Ge", "Ge", "Ge", "Ge", "Ge", "Ge", "Ge", "Ge", "Ge", "Ge", "Ge", "Ge", "Pt", "Pt", "Pt", "Pt", "Pt", "Pt", "Pt", "Pt", "Pt", "V", "V", "V", "V", "V", "V", "V", "V", "V", "Pt", "Pt", "Pt", "Pt", "Pt", "Pt", "Pt", "Pt", "Pt", "V", "V", "V", "V", "V", "V", "V", "V", "V", "Pt", "Pt", "Pt", "Pt", "Pt", "Pt", "Pt", "Pt", "Pt", "V", "V", "V", "V", "V", "V", "V", "V", "V", "Pt", "Pt", "Pt", "Pt", "Pt", "Pt", "Pt", "Pt", "Pt", "V", "V", "V", "V", "V", "V", "V", "V", "V"], "cartesian_positions_angstrom": [[3.816, 1.932, -16.527], [0.21, 0.643, -16.528], [6.451, 5.727, -16.518], [7.399, 3.222, -16.512], [2.055, 6.997, -16.508], [5.588, 8.237, -16.504], [1.184, 9.505, -16.504], [2.896, 4.447, -16.472], [4.747, 10.771, -16.457], [1.596, 2.407, -15.311], [0.627, 5.223, -15.298], [6.029, 1.463, -15.283], [6.999, 9.965, -15.265], [4.236, 6.304, -15.236], [3.426, 8.949, -15.17], [7.809, 7.598, -15.122], [2.523, 0.023, -15.077], [5.109, 3.839, -15.078], [0.034, 0.64, -13.791], [3.812, 1.927, -13.782], [6.408, 5.735, -13.777], [2.096, 6.952, -13.766], [1.199, 9.55, -13.76], [7.672, 3.302, -13.702], [5.284, 10.918, -13.624], [2.432, 4.27, -13.61], [4.744, 7.973, -13.201], [4.263, 5.504, -12.562], [1.685, 2.053, -12.528], [5.904, 2.056, -12.535], [3.421, 9.984, -12.34], [0.432, 5.331, -12.401], [7.291, 7.985, -12.365], [7.24, 10.356, -12.13], [1.649, 8.205, -11.706], [6.304, 7.254, -10.182], [3.802, 11.276, -10.139], [1.82, 1.397, -10.11], [5.813, 1.4, -10.094], [4.285, 5.81, -10.083], [7.823, 0.018, -9.958], [0.147, 5.654, -9.928], [2.181, 7.003, -9.694], [4.042, 4.294, -8.104], [2.026, 2.823, -8.084], [6.019, 8.5, -8.061], [5.974, 2.811, -8.068], [4.02, 9.965, -8.05], [7.977, 9.931, -7.998], [8.023, 4.175, -8.006], [2.014, 8.602, -7.913], [6.02, 7.095, -6.02], [6.02, 1.419, -6.02], [2.007, 7.095, -6.02], [2.007, 1.419, -6.02], [0.0, 0.0, -6.02], [0.0, 5.676, -6.02], [4.013, 0.0, -6.02], [4.013, 5.676, -6.02], [0.0, 9.932, -4.013], [0.0, 4.257, -4.013], [4.013, 9.932, -4.013], [4.013, 4.257, -4.013], [2.007, 2.838, -4.013], [2.007, 8.514, -4.013], [6.02, 2.838, -4.013], [6.02, 8.514, -4.013], [2.007, 1.419, -2.007], [2.007, 7.095, -2.007], [6.02, 1.419, -2.007], [6.02, 7.095, -2.007], [4.013, 5.676, -2.007], [4.013, 0.0, -2.007], [0.0, 5.676, -2.007], [0.0, 0.0, -2.007], [4.013, 4.257, 0.0], [4.013, 9.932, 0.0], [0.0, 4.257, 0.0], [0.0, 9.932, 0.0], [6.02, 8.514, 0.0], [6.02, 2.838, 0.0], [2.007, 8.514, 0.0], [2.007, 2.838, 0.0], [6.02, 7.095, 2.007], [6.02, 1.419, 2.007], [2.007, 7.095, 2.007], [2.007, 1.419, 2.007], [0.0, 0.0, 2.007], [0.0, 5.676, 2.007], [4.013, 0.0, 2.007], [4.013, 5.676, 2.007], [0.0, 9.932, 4.013], [0.0, 4.257, 4.013], [4.013, 9.932, 4.013], [4.013, 4.257, 4.013], [2.007, 2.838, 4.013], [2.007, 8.514, 4.013], [6.02, 2.838, 4.013], [6.02, 8.514, 4.013], [2.007, 1.419, 6.02], [2.007, 7.095, 6.02], [6.02, 1.419, 6.02], [6.02, 7.095, 6.02], [4.013, 5.676, 6.02], [4.013, 0.0, 6.02], [0.0, 5.676, 6.02], [0.0, 0.0, 6.02], [4.002, 4.232, 7.969], [6.026, 2.861, 7.97], [8.026, 4.269, 7.999], [2.003, 2.822, 8.002], [4.011, 9.919, 8.074], [6.018, 8.525, 8.074], [8.032, 9.948, 8.118], [1.998, 8.494, 8.118], [6.02, 1.399, 9.902], [4.012, 5.69, 9.902], [7.951, 5.758, 9.931], [2.082, 1.333, 9.938], [5.94, 7.151, 10.128], [4.093, 11.289, 10.13], [0.029, 0.033, 10.17], [1.978, 7.057, 10.168], [8.014, 4.217, 11.777], [2.016, 2.88, 11.781], [6.116, 2.718, 11.944], [3.922, 4.369, 11.944], [4.4, 10.886, 12.633], [5.64, 7.552, 12.633], [0.14, 11.047, 12.722], [1.872, 7.398, 12.721], [3.637, 8.725, 13.804], [6.405, 9.719, 13.802], [3.923, 6.015, 13.832], [6.114, 1.08, 13.837], [2.306, 11.101, 13.923], [7.734, 7.342, 13.924], [5.02, 3.548, 14.015], [1.436, 2.265, 14.033], [0.559, 4.822, 14.035], [1.003, 9.221, 15.208], [3.68, 1.648, 15.325], [6.355, 5.441, 15.33], [1.908, 6.772, 15.38], [0.103, 0.308, 15.385], [2.776, 4.108, 15.383], [7.259, 2.976, 15.393], [5.504, 7.816, 15.449], [4.533, 10.622, 15.448], [3.242, 8.6, 16.642], [6.797, 9.838, 16.646], [4.097, 6.056, 16.662], [5.94, 1.029, 16.664], [7.721, 7.335, 16.694], [2.319, 11.103, 16.696], [5.017, 3.543, 16.699], [1.424, 2.265, 16.73], [0.593, 4.822, 16.732], [3.681, 1.642, 18.029], [0.108, 0.373, 18.069], [4.574, 10.492, 18.053], [2.792, 4.15, 18.07], [7.246, 2.93, 18.063], [1.904, 6.708, 18.066], [6.358, 5.44, 18.026], [1.006, 9.217, 18.029], [5.465, 7.939, 18.054], [5.914, 1.02, 19.409], [2.345, 11.107, 19.423], [6.804, 9.846, 19.405], [5.022, 3.542, 19.419], [1.452, 2.277, 19.432], [4.128, 6.062, 19.408], [0.559, 4.804, 19.436], [3.238, 8.588, 19.398], [7.7, 7.328, 19.419], [3.684, 1.648, 20.771], [0.116, 0.383, 20.774], [4.578, 10.473, 20.764], [2.788, 4.168, 20.771], [7.247, 2.909, 20.776], [1.898, 6.692, 20.77], [6.355, 5.437, 20.774], [1.01, 9.217, 20.771], [5.466, 7.951, 20.761], [5.913, 1.012, 22.118], [2.354, 11.109, 22.14], [6.811, 9.845, 22.123], [5.017, 3.542, 22.125], [1.454, 2.278, 22.127], [4.123, 6.063, 22.12], [0.558, 4.8, 22.14], [3.237, 8.583, 22.111], [7.697, 7.327, 22.126], [3.684, 1.661, 23.464], [0.126, 0.378, 23.509], [4.586, 10.441, 23.466], [2.781, 4.169, 23.514], [7.245, 2.887, 23.467], [1.887, 6.682, 23.471], [6.35, 5.461, 23.47], [1.021, 9.23, 23.474], [5.468, 7.954, 23.504]]}, "structure_relaxed_in_r2scan": {"lattice_angstrom": [[8.027, 0.0, 0.0], [0.0, 11.351, 0.0], [-2.385, 0.347, 41.328]], "species": ["Pt", "Pt", "Pt", "Pt", "Pt", "Pt", "Pt", "Pt", "Pt", "V", "V", "V", "V", "V", "V", "V", "V", "V", "Pt", "Pt", "Pt", "Pt", "Pt", "Pt", "Pt", "Pt", "Pt", "Ge", "Ge", "Ge", "Ge", "Ge", "Pt", "Ge", "Ge", "Ge", "Ge", "Ge", "Ge", "Ge", "Ge", "Ge", "Ge", "Ge", "Ge", "Ge", "Ge", "Ge", "Ge", "Ge", "Ge", "Ge", "Ge", "Ge", "Ge", "Ge", "Ge", "Ge", "Ge", "Ge", "Ge", "Ge", "Ge", "Ge", "Ge", "Ge", "Ge", "Ge", "Ge", "Ge", "Ge", "Ge", "Ge", "Ge", "Ge", "Ge", "Ge", "Ge", "Ge", "Ge", "Ge", "Ge", "Ge", "Ge", "Ge", "Ge", "Ge", "Ge", "Ge", "Ge", "Ge", "Ge", "Ge", "Ge", "Ge", "Ge", "Ge", "Ge", "Ge", "Ge", "Ge", "Ge", "Ge", "Ge", "Ge", "Ge", "Ge", "Ge", "Ge", "Ge", "Ge", "Ge", "Ge", "Ge", "Ge", "Ge", "Ge", "Ge", "Ge", "Ge", "Ge", "Ge", "Ge", "Ge", "Ge", "Ge", "Ge", "Ge", "Ge", "Ge", "Ge", "Pt", "Pt", "Pt", "Pt", "Pt", "Pt", "Pt", "Pt", "Pt", "V", "V", "V", "V", "V", "V", "V", "V", "V", "Pt", "Pt", "Pt", "Pt", "Pt", "Pt", "Pt", "Pt", "Pt", "V", "V", "V", "V", "V", "V", "V", "V", "V", "Pt", "Pt", "Pt", "Pt", "Pt", "Pt", "Pt", "Pt", "Pt", "V", "V", "V", "V", "V", "V", "V", "V", "V", "Pt", "Pt", "Pt", "Pt", "Pt", "Pt", "Pt", "Pt", "Pt", "V", "V", "V", "V", "V", "V", "V", "V", "V"], "cartesian_positions_angstrom": [[3.834, 1.925, -16.525], [0.259, 0.651, -16.541], [6.487, 5.727, -16.516], [7.408, 3.211, -16.526], [2.062, 6.985, -16.509], [5.622, 8.233, -16.505], [1.203, 9.503, -16.484], [2.932, 4.445, -16.47], [4.743, 10.76, -16.457], [1.612, 2.437, -15.283], [0.655, 5.182, -15.264], [6.065, 1.428, -15.266], [7.0, 9.992, -15.247], [4.255, 6.346, -15.22], [3.452, 8.9, -15.15], [7.808, 7.576, -15.082], [2.551, 0.028, -15.024], [5.146, 3.807, -15.041], [0.118, 0.631, -13.795], [3.832, 1.922, -13.801], [6.411, 5.738, -13.79], [2.084, 6.937, -13.772], [1.212, 9.512, -13.773], [7.632, 3.269, -13.716], [5.266, 10.871, -13.618], [2.449, 4.264, -13.559], [4.707, 7.936, -13.093], [4.289, 5.471, -12.52], [1.719, 2.071, -12.496], [5.892, 2.033, -12.506], [3.411, 9.981, -12.33], [0.406, 5.276, -12.391], [7.248, 8.033, -12.394], [7.269, 10.399, -12.123], [1.606, 8.178, -11.715], [6.288, 7.278, -10.197], [3.772, 11.268, -10.13], [1.802, 1.405, -10.096], [5.796, 1.39, -10.074], [4.266, 5.836, -10.06], [7.81, 0.018, -9.94], [0.126, 5.668, -9.937], [2.155, 7.02, -9.685], [4.029, 4.3, -8.092], [2.021, 2.826, -8.072], [6.022, 8.496, -8.058], [5.961, 2.819, -8.062], [4.025, 9.958, -8.044], [7.975, 9.93, -7.984], [8.02, 4.178, -8.014], [2.01, 8.611, -7.899], [6.02, 7.095, -6.02], [6.02, 1.419, -6.02], [2.007, 7.095, -6.02], [2.007, 1.419, -6.02], [0.0, 0.0, -6.02], [0.0, 5.676, -6.02], [4.013, 0.0, -6.02], [4.013, 5.676, -6.02], [0.0, 9.932, -4.013], [0.0, 4.257, -4.013], [4.013, 9.932, -4.013], [4.013, 4.257, -4.013], [2.007, 2.838, -4.013], [2.007, 8.514, -4.013], [6.02, 2.838, -4.013], [6.02, 8.514, -4.013], [2.007, 1.419, -2.007], [2.007, 7.095, -2.007], [6.02, 1.419, -2.007], [6.02, 7.095, -2.007], [4.013, 5.676, -2.007], [4.013, 0.0, -2.007], [0.0, 5.676, -2.007], [0.0, 0.0, -2.007], [4.013, 4.257, 0.0], [4.013, 9.932, 0.0], [0.0, 4.257, 0.0], [0.0, 9.932, 0.0], [6.02, 8.514, 0.0], [6.02, 2.838, 0.0], [2.007, 8.514, 0.0], [2.007, 2.838, 0.0], [6.02, 7.095, 2.007], [6.02, 1.419, 2.007], [2.007, 7.095, 2.007], [2.007, 1.419, 2.007], [0.0, 0.0, 2.007], [0.0, 5.676, 2.007], [4.013, 0.0, 2.007], [4.013, 5.676, 2.007], [0.0, 9.932, 4.013], [0.0, 4.257, 4.013], [4.013, 9.932, 4.013], [4.013, 4.257, 4.013], [2.007, 2.838, 4.013], [2.007, 8.514, 4.013], [6.02, 2.838, 4.013], [6.02, 8.514, 4.013], [2.007, 1.419, 6.02], [2.007, 7.095, 6.02], [6.02, 1.419, 6.02], [6.02, 7.095, 6.02], [4.013, 5.676, 6.02], [4.013, 0.0, 6.02], [0.0, 5.676, 6.02], [0.0, 0.0, 6.02], [4.002, 4.222, 7.958], [6.031, 2.872, 7.958], [8.029, 4.27, 8.004], [2.005, 2.824, 8.003], [4.012, 9.911, 8.063], [6.021, 8.534, 8.063], [8.034, 9.948, 8.114], [2.0, 8.496, 8.113], [5.996, 1.416, 9.885], [4.036, 5.676, 9.887], [7.94, 5.758, 9.941], [2.094, 1.336, 9.942], [5.935, 7.171, 10.123], [4.098, 11.273, 10.124], [0.018, 0.054, 10.154], [1.989, 7.04, 10.154], [8.014, 4.212, 11.78], [2.017, 2.88, 11.782], [6.195, 2.63, 11.97], [3.84, 4.458, 11.971], [4.371, 10.853, 12.623], [5.668, 7.588, 12.623], [0.146, 11.05, 12.695], [1.868, 7.393, 12.696], [3.62, 8.709, 13.793], [6.426, 9.73, 13.798], [3.95, 6.007, 13.874], [6.088, 1.078, 13.873], [2.29, 11.092, 13.96], [7.747, 7.342, 13.96], [5.021, 3.543, 13.971], [1.481, 2.282, 14.048], [0.526, 4.8, 14.047], [1.006, 9.215, 15.184], [3.683, 1.643, 15.288], [6.355, 5.443, 15.293], [1.915, 6.744, 15.382], [0.095, 0.337, 15.382], [2.753, 4.133, 15.408], [7.285, 2.951, 15.408], [5.504, 7.842, 15.426], [4.537, 10.593, 15.425], [3.243, 8.598, 16.651], [6.797, 9.837, 16.664], [4.121, 6.064, 16.676], [5.92, 1.02, 16.674], [7.703, 7.324, 16.71], [2.336, 11.112, 16.71], [5.019, 3.541, 16.676], [1.426, 2.266, 16.746], [0.583, 4.817, 16.746], [3.686, 1.644, 17.991], [0.106, 0.369, 18.025], [4.577, 10.483, 18.016], [2.793, 4.163, 18.019], [7.245, 2.922, 18.021], [1.907, 6.713, 18.019], [6.353, 5.438, 17.993], [1.007, 9.217, 17.974], [5.463, 7.951, 18.021], [5.916, 1.018, 19.395], [2.342, 11.105, 19.41], [6.805, 9.845, 19.407], [5.014, 3.54, 19.39], [1.458, 2.278, 19.423], [4.128, 6.064, 19.402], [0.559, 4.804, 19.424], [3.238, 8.588, 19.384], [7.695, 7.327, 19.406], [3.684, 1.64, 20.75], [0.117, 0.388, 20.767], [4.576, 10.476, 20.762], [2.786, 4.175, 20.772], [7.247, 2.91, 20.758], [1.899, 6.697, 20.76], [6.356, 5.435, 20.749], [1.011, 9.214, 20.76], [5.463, 7.96, 20.769], [5.914, 1.014, 22.092], [2.346, 11.106, 22.125], [6.814, 9.847, 22.13], [5.015, 3.541, 22.097], [1.455, 2.28, 22.115], [4.127, 6.065, 22.11], [0.554, 4.8, 22.121], [3.234, 8.584, 22.088], [7.697, 7.326, 22.107], [3.688, 1.654, 23.485], [0.124, 0.386, 23.522], [4.58, 10.451, 23.49], [2.779, 4.168, 23.528], [7.246, 2.9, 23.477], [1.886, 6.684, 23.492], [6.356, 5.451, 23.49], [1.022, 9.22, 23.504], [5.467, 7.958, 23.514]]}}, {"contact_face": "(001)", "contact_strains_percent": [5.7, -0.4], "area_angstrom2": 91.1, "formula": "Ge112Pt48V36", "electron_barrier_eV": 0.47, "hole_barrier_eV": 0.19, "interface_energy_J_per_m2": 0.47, "k_mesh": [4, 2, 1], "largest_force_eV_per_angstrom": 0.072, "relaxation_settled": true, "thickest_mixed_layer_angstrom": 0.0, "contact_atoms": 84, "contact_atoms_over_3.6_angstrom_from_the_semiconductors": 52, "structure_from_the_learned_potential": {"lattice_angstrom": [[8.027, 0.0, 0.0], [0.0, 11.351, 0.0], [2.005, -0.958, 41.723]], "species": ["V", "V", "V", "V", "V", "V", "V", "V", "V", "V", "V", "V", "Pt", "Pt", "Pt", "Pt", "Pt", "Pt", "Pt", "Pt", "Pt", "Pt", "Pt", "Pt", "Ge", "Ge", "Ge", "Ge", "Ge", "Ge", "Ge", "Ge", "Ge", "Ge", "Ge", "Ge", "Ge", "Ge", "Ge", "Ge", "Ge", "Ge", "Ge", "Ge", "Ge", "Ge", "Ge", "Ge", "Ge", "Ge", "Ge", "Ge", "Ge", "Ge", "Ge", "Ge", "Ge", "Ge", "Ge", "Ge", "Ge", "Ge", "Ge", "Ge", "Ge", "Ge", "Ge", "Ge", "Ge", "Ge", "Ge", "Ge", "Ge", "Ge", "Ge", "Ge", "Ge", "Ge", "Ge", "Ge", "Ge", "Ge", "Ge", "Ge", "Ge", "Ge", "Ge", "Ge", "Ge", "Ge", "Ge", "Ge", "Ge", "Ge", "Ge", "Ge", "Ge", "Ge", "Ge", "Ge", "Ge", "Ge", "Ge", "Ge", "Ge", "Ge", "Ge", "Ge", "Ge", "Ge", "Ge", "Ge", "Ge", "Ge", "Ge", "Ge", "Ge", "Ge", "Ge", "Ge", "Ge", "Ge", "Ge", "Ge", "Ge", "Ge", "Ge", "Ge", "Ge", "Ge", "Ge", "Ge", "Ge", "Ge", "Ge", "Ge", "Pt", "Pt", "Pt", "Pt", "Pt", "Pt", "Pt", "Pt", "Pt", "Pt", "Pt", "Pt", "V", "V", "V", "V", "V", "V", "V", "V", "V", "V", "V", "V", "Pt", "Pt", "Pt", "Pt", "Pt", "Pt", "Pt", "Pt", "Pt", "Pt", "Pt", "Pt", "V", "V", "V", "V", "V", "V", "V", "V", "V", "V", "V", "V", "Pt", "Pt", "Pt", "Pt", "Pt", "Pt", "Pt", "Pt", "Pt", "Pt", "Pt", "Pt"], "cartesian_positions_angstrom": [[1.066, 7.304, -16.072], [0.942, 11.152, -16.07], [4.956, 11.148, -16.07], [5.077, 7.306, -16.072], [0.999, 3.551, -16.04], [5.015, 3.554, -16.04], [3.013, 9.228, -16.034], [7.019, 9.229, -16.033], [2.998, 1.671, -16.01], [7.014, 1.672, -16.01], [3.017, 5.435, -16.012], [7.029, 5.433, -16.012], [1.003, 9.228, -14.208], [3.007, 3.554, -14.188], [5.016, 9.228, -14.204], [7.02, 3.554, -14.186], [7.057, 7.342, -14.171], [2.974, 11.114, -14.166], [3.043, 7.342, -14.17], [6.988, 11.114, -14.166], [5.021, 1.663, -14.116], [1.008, 1.663, -14.114], [0.993, 5.445, -14.117], [5.006, 5.446, -14.116], [1.16, 7.419, -12.543], [0.852, 11.037, -12.545], [4.864, 11.038, -12.544], [5.176, 7.419, -12.541], [5.946, 2.785, -11.995], [1.934, 2.786, -11.995], [4.08, 4.325, -11.997], [0.067, 4.326, -11.997], [1.775, 7.083, -10.106], [5.788, 7.082, -10.105], [0.237, 11.369, -10.108], [4.25, 11.37, -10.107], [6.246, 1.43, -9.959], [2.232, 1.43, -9.959], [3.794, 5.672, -9.954], [7.808, 5.672, -9.953], [1.994, 8.51, -8.085], [6.007, 8.51, -8.085], [4.027, 9.94, -8.087], [0.014, 9.94, -8.088], [6.036, 2.849, -7.988], [2.023, 2.849, -7.988], [4.002, 4.247, -7.988], [8.016, 4.247, -7.988], [6.02, 7.095, -6.02], [6.02, 1.419, -6.02], [2.007, 7.095, -6.02], [2.007, 1.419, -6.02], [0.0, 0.0, -6.02], [0.0, 5.676, -6.02], [4.013, 0.0, -6.02], [4.013, 5.676, -6.02], [0.0, 9.932, -4.013], [0.0, 4.257, -4.013], [4.013, 9.932, -4.013], [4.013, 4.257, -4.013], [2.007, 2.838, -4.013], [2.007, 8.514, -4.013], [6.02, 2.838, -4.013], [6.02, 8.514, -4.013], [2.007, 1.419, -2.007], [2.007, 7.095, -2.007], [6.02, 1.419, -2.007], [6.02, 7.095, -2.007], [4.013, 5.676, -2.007], [4.013, 0.0, -2.007], [0.0, 5.676, -2.007], [0.0, 0.0, -2.007], [4.013, 4.257, 0.0], [4.013, 9.932, 0.0], [0.0, 4.257, 0.0], [0.0, 9.932, 0.0], [6.02, 8.514, 0.0], [6.02, 2.838, 0.0], [2.007, 8.514, 0.0], [2.007, 2.838, 0.0], [6.02, 7.095, 2.007], [6.02, 1.419, 2.007], [2.007, 7.095, 2.007], [2.007, 1.419, 2.007], [0.0, 0.0, 2.007], [0.0, 5.676, 2.007], [4.013, 0.0, 2.007], [4.013, 5.676, 2.007], [0.0, 9.932, 4.013], [0.0, 4.257, 4.013], [4.013, 9.932, 4.013], [4.013, 4.257, 4.013], [2.007, 2.838, 4.013], [2.007, 8.514, 4.013], [6.02, 2.838, 4.013], [6.02, 8.514, 4.013], [2.007, 1.419, 6.02], [2.007, 7.095, 6.02], [6.02, 1.419, 6.02], [6.02, 7.095, 6.02], [4.013, 5.676, 6.02], [4.013, 0.0, 6.02], [0.0, 5.676, 6.02], [0.0, 0.0, 6.02], [0.013, 9.901, 8.008], [4.026, 9.901, 8.008], [1.99, 2.868, 8.008], [6.003, 2.868, 8.008], [3.997, 4.294, 8.066], [8.01, 4.294, 8.066], [2.019, 8.474, 8.068], [6.032, 8.474, 8.068], [8.011, 11.357, 9.966], [3.997, 11.357, 9.965], [2.017, 1.41, 9.966], [6.031, 1.41, 9.966], [4.021, 5.672, 10.142], [0.008, 5.672, 10.143], [6.003, 7.093, 10.143], [1.99, 7.093, 10.144], [3.788, 9.958, 11.956], [7.801, 9.957, 11.957], [6.242, 2.806, 11.957], [2.228, 2.806, 11.957], [4.247, 4.213, 12.128], [0.233, 4.213, 12.129], [5.781, 8.55, 12.131], [1.768, 8.55, 12.132], [4.081, 11.29, 14.01], [1.936, 1.472, 14.009], [0.067, 11.29, 14.01], [5.95, 1.471, 14.009], [4.86, 4.564, 14.556], [0.846, 4.564, 14.556], [5.168, 8.194, 14.558], [1.156, 8.194, 14.558], [5.02, 2.591, 16.13], [0.992, 10.166, 16.132], [1.005, 2.591, 16.131], [5.005, 10.166, 16.132], [2.97, 4.491, 16.18], [7.055, 8.267, 16.181], [6.984, 4.492, 16.182], [3.041, 8.267, 16.186], [3.005, 0.703, 16.2], [7.018, 0.702, 16.203], [5.012, 6.38, 16.217], [1.0, 6.38, 16.217], [2.998, 2.583, 18.024], [7.01, 2.584, 18.024], [7.028, 10.172, 18.026], [3.014, 10.178, 18.026], [7.016, 6.383, 18.046], [3.003, 6.376, 18.046], [5.008, 0.704, 18.055], [0.999, 0.703, 18.056], [4.947, 4.454, 18.08], [5.083, 8.302, 18.082], [0.936, 4.455, 18.081], [1.063, 8.303, 18.083], [1.002, 6.38, 19.96], [5.016, 6.38, 19.96], [3.016, 8.273, 19.962], [1.004, 10.167, 19.968], [7.03, 8.273, 19.965], [5.017, 10.167, 19.967], [3.007, 0.705, 19.967], [0.997, 2.593, 19.966], [7.02, 0.705, 19.966], [5.011, 2.593, 19.967], [3.0, 4.487, 19.961], [7.014, 4.487, 19.959], [1.007, 8.273, 21.873], [5.018, 8.273, 21.873], [3.002, 10.164, 21.865], [0.995, 0.703, 21.874], [7.015, 10.166, 21.865], [5.009, 0.703, 21.874], [3.002, 2.596, 21.862], [0.994, 4.486, 21.869], [7.015, 2.596, 21.862], [5.008, 4.486, 21.869], [3.011, 6.377, 21.861], [7.025, 6.376, 21.861], [1.01, 6.379, 23.773], [5.023, 6.379, 23.772], [3.009, 8.272, 23.775], [0.994, 10.166, 23.777], [7.022, 8.272, 23.773], [5.007, 10.166, 23.777], [3.004, 0.709, 23.77], [1.0, 2.597, 23.772], [7.017, 0.709, 23.771], [5.014, 2.597, 23.773], [3.011, 4.485, 23.769], [7.024, 4.485, 23.769]]}, "structure_relaxed_in_r2scan": {"lattice_angstrom": [[8.027, 0.0, 0.0], [0.0, 11.351, 0.0], [2.004, -0.956, 41.698]], "species": ["V", "V", "V", "V", "V", "V", "V", "V", "V", "V", "V", "V", "Pt", "Pt", "Pt", "Pt", "Pt", "Pt", "Pt", "Pt", "Pt", "Pt", "Pt", "Pt", "Ge", "Ge", "Ge", "Ge", "Ge", "Ge", "Ge", "Ge", "Ge", "Ge", "Ge", "Ge", "Ge", "Ge", "Ge", "Ge", "Ge", "Ge", "Ge", "Ge", "Ge", "Ge", "Ge", "Ge", "Ge", "Ge", "Ge", "Ge", "Ge", "Ge", "Ge", "Ge", "Ge", "Ge", "Ge", "Ge", "Ge", "Ge", "Ge", "Ge", "Ge", "Ge", "Ge", "Ge", "Ge", "Ge", "Ge", "Ge", "Ge", "Ge", "Ge", "Ge", "Ge", "Ge", "Ge", "Ge", "Ge", "Ge", "Ge", "Ge", "Ge", "Ge", "Ge", "Ge", "Ge", "Ge", "Ge", "Ge", "Ge", "Ge", "Ge", "Ge", "Ge", "Ge", "Ge", "Ge", "Ge", "Ge", "Ge", "Ge", "Ge", "Ge", "Ge", "Ge", "Ge", "Ge", "Ge", "Ge", "Ge", "Ge", "Ge", "Ge", "Ge", "Ge", "Ge", "Ge", "Ge", "Ge", "Ge", "Ge", "Ge", "Ge", "Ge", "Ge", "Ge", "Ge", "Ge", "Ge", "Ge", "Ge", "Ge", "Ge", "Pt", "Pt", "Pt", "Pt", "Pt", "Pt", "Pt", "Pt", "Pt", "Pt", "Pt", "Pt", "V", "V", "V", "V", "V", "V", "V", "V", "V", "V", "V", "V", "Pt", "Pt", "Pt", "Pt", "Pt", "Pt", "Pt", "Pt", "Pt", "Pt", "Pt", "Pt", "V", "V", "V", "V", "V", "V", "V", "V", "V", "V", "V", "V", "Pt", "Pt", "Pt", "Pt", "Pt", "Pt", "Pt", "Pt", "Pt", "Pt", "Pt", "Pt"], "cartesian_positions_angstrom": [[1.042, 7.312, -16.058], [0.959, 11.142, -16.063], [4.972, 11.14, -16.063], [5.054, 7.313, -16.059], [0.999, 3.552, -15.998], [5.012, 3.552, -15.998], [3.006, 9.223, -15.999], [7.018, 9.223, -15.999], [3.022, 1.666, -15.98], [7.037, 1.666, -15.98], [2.987, 5.437, -15.983], [7.002, 5.436, -15.983], [1.001, 9.226, -14.218], [3.006, 3.549, -14.176], [5.014, 9.226, -14.218], [7.019, 3.549, -14.176], [7.042, 7.339, -14.195], [2.985, 11.111, -14.2], [3.029, 7.339, -14.195], [6.998, 11.111, -14.2], [5.031, 1.655, -14.147], [1.018, 1.655, -14.147], [0.982, 5.442, -14.145], [4.995, 5.442, -14.145], [1.161, 7.432, -12.523], [0.834, 11.019, -12.522], [4.847, 11.02, -12.522], [5.175, 7.432, -12.523], [5.895, 2.732, -12.005], [1.882, 2.732, -12.005], [4.128, 4.366, -12.003], [0.116, 4.366, -12.003], [1.724, 7.07, -10.082], [5.738, 7.07, -10.082], [0.277, 11.383, -10.082], [4.291, 11.383, -10.082], [6.29, 1.455, -9.958], [2.277, 1.455, -9.957], [3.738, 5.645, -9.958], [7.751, 5.645, -9.958], [1.99, 8.513, -8.073], [6.003, 8.513, -8.073], [4.029, 9.936, -8.073], [0.015, 9.936, -8.073], [6.035, 2.854, -7.982], [2.022, 2.854, -7.982], [3.996, 4.245, -7.983], [8.01, 4.245, -7.983], [6.02, 7.095, -6.02], [6.02, 1.419, -6.02], [2.007, 7.095, -6.02], [2.007, 1.419, -6.02], [0.0, 0.0, -6.02], [0.0, 5.676, -6.02], [4.013, 0.0, -6.02], [4.013, 5.676, -6.02], [0.0, 9.932, -4.013], [0.0, 4.257, -4.013], [4.013, 9.932, -4.013], [4.013, 4.257, -4.013], [2.007, 2.838, -4.013], [2.007, 8.514, -4.013], [6.02, 2.838, -4.013], [6.02, 8.514, -4.013], [2.007, 1.419, -2.007], [2.007, 7.095, -2.007], [6.02, 1.419, -2.007], [6.02, 7.095, -2.007], [4.013, 5.676, -2.007], [4.013, 0.0, -2.007], [0.0, 5.676, -2.007], [0.0, 0.0, -2.007], [4.013, 4.257, 0.0], [4.013, 9.932, 0.0], [0.0, 4.257, 0.0], [0.0, 9.932, 0.0], [6.02, 8.514, 0.0], [6.02, 2.838, 0.0], [2.007, 8.514, 0.0], [2.007, 2.838, 0.0], [6.02, 7.095, 2.007], [6.02, 1.419, 2.007], [2.007, 7.095, 2.007], [2.007, 1.419, 2.007], [0.0, 0.0, 2.007], [0.0, 5.676, 2.007], [4.013, 0.0, 2.007], [4.013, 5.676, 2.007], [0.0, 9.932, 4.013], [0.0, 4.257, 4.013], [4.013, 9.932, 4.013], [4.013, 4.257, 4.013], [2.007, 2.838, 4.013], [2.007, 8.514, 4.013], [6.02, 2.838, 4.013], [6.02, 8.514, 4.013], [2.007, 1.419, 6.02], [2.007, 7.095, 6.02], [6.02, 1.419, 6.02], [6.02, 7.095, 6.02], [4.013, 5.676, 6.02], [4.013, 0.0, 6.02], [0.0, 5.676, 6.02], [0.0, 0.0, 6.02], [0.022, 9.901, 8.007], [4.035, 9.901, 8.007], [1.981, 2.867, 8.008], [5.994, 2.867, 8.008], [3.988, 4.284, 8.059], [8.001, 4.284, 8.059], [2.029, 8.484, 8.058], [6.042, 8.484, 8.058], [8.007, 11.359, 9.96], [3.994, 11.36, 9.96], [2.018, 1.405, 9.961], [6.032, 1.405, 9.961], [4.025, 5.674, 10.119], [0.012, 5.674, 10.119], [6.002, 7.093, 10.12], [1.988, 7.093, 10.12], [3.736, 9.984, 11.959], [7.75, 9.983, 11.96], [6.287, 2.78, 11.959], [2.274, 2.78, 11.959], [4.288, 4.202, 12.104], [0.274, 4.203, 12.104], [5.736, 8.561, 12.105], [1.723, 8.561, 12.105], [4.125, 11.244, 14.018], [1.882, 1.52, 14.019], [0.111, 11.245, 14.018], [5.896, 1.52, 14.019], [4.846, 4.584, 14.54], [0.833, 4.584, 14.54], [5.168, 8.181, 14.54], [1.155, 8.181, 14.54], [5.029, 2.601, 16.164], [0.978, 10.166, 16.162], [1.016, 2.601, 16.164], [4.991, 10.166, 16.162], [2.982, 4.496, 16.216], [7.038, 8.27, 16.212], [6.996, 4.496, 16.215], [3.025, 8.27, 16.212], [3.003, 0.708, 16.196], [7.016, 0.708, 16.195], [5.012, 6.382, 16.232], [0.998, 6.382, 16.232], [3.021, 2.591, 17.998], [7.034, 2.591, 17.998], [6.997, 10.17, 18.002], [2.983, 10.172, 18.001], [7.017, 6.385, 18.015], [3.004, 6.385, 18.015], [5.009, 0.704, 18.017], [0.996, 0.704, 18.017], [4.969, 4.468, 18.08], [5.053, 8.294, 18.076], [0.956, 4.468, 18.08], [1.037, 8.294, 18.076], [0.997, 6.379, 19.95], [5.011, 6.379, 19.95], [3.006, 8.278, 19.949], [0.999, 10.17, 19.954], [7.019, 8.278, 19.949], [5.012, 10.17, 19.954], [3.004, 0.705, 19.952], [0.996, 2.593, 19.951], [7.018, 0.705, 19.952], [5.01, 2.592, 19.951], [3.002, 4.483, 19.95], [7.015, 4.483, 19.949], [0.998, 8.269, 21.865], [5.01, 8.269, 21.865], [2.998, 10.16, 21.852], [0.999, 0.703, 21.861], [7.012, 10.161, 21.852], [5.014, 0.703, 21.861], [3.006, 2.597, 21.855], [0.992, 4.491, 21.864], [7.02, 2.597, 21.855], [5.006, 4.491, 21.864], [3.004, 6.383, 21.85], [7.018, 6.382, 21.85], [0.999, 6.374, 23.767], [5.013, 6.374, 23.767], [3.004, 8.273, 23.766], [0.996, 10.17, 23.767], [7.017, 8.273, 23.766], [5.009, 10.17, 23.767], [3.004, 0.708, 23.764], [0.998, 2.595, 23.764], [7.017, 0.708, 23.765], [5.011, 2.595, 23.764], [3.006, 4.482, 23.762], [7.019, 4.482, 23.762]]}}, {"contact_face": "(110)", "contact_strains_percent": [3.3, -0.4], "area_angstrom2": 91.1, "formula": "Ge105Pt44V39", "electron_barrier_eV": 0.47, "hole_barrier_eV": 0.19, "interface_energy_J_per_m2": 0.96, "k_mesh": [4, 2, 1], "largest_force_eV_per_angstrom": 0.035, "relaxation_settled": true, "thickest_mixed_layer_angstrom": 2.0, "contact_atoms": 83, "contact_atoms_over_3.6_angstrom_from_the_semiconductors": 43, "structure_from_the_learned_potential": {"lattice_angstrom": [[8.027, 0.0, 0.0], [0.0, 11.351, 0.0], [-1.906, 1.727, 39.097]], "species": ["Pt", "Pt", "V", "V", "V", "V", "V", "Pt", "Pt", "Pt", "Pt", "V", "V", "V", "V", "Ge", "V", "Pt", "Pt", "Pt", "Pt", "Pt", "Pt", "Ge", "Ge", "Ge", "Ge", "Ge", "Ge", "Ge", "Ge", "Ge", "Ge", "Ge", "Ge", "Ge", "Ge", "Ge", "Ge", "Ge", "Ge", "Ge", "Ge", "Ge", "Ge", "Ge", "Ge", "Ge", "Ge", "Ge", "Ge", "Ge", "Ge", "Ge", "Ge", "Ge", "Ge", "Ge", "Ge", "Ge", "Ge", "Ge", "Ge", "Ge", "Ge", "Ge", "Ge", "Ge", "Ge", "Ge", "Ge", "Ge", "Ge", "Ge", "Ge", "Ge", "Ge", "Ge", "Ge", "Ge", "Ge", "Ge", "Ge", "Ge", "Ge", "Ge", "Ge", "Ge", "Ge", "Ge", "Ge", "Ge", "Ge", "Ge", "Ge", "Ge", "Ge", "Ge", "Ge", "Ge", "Ge", "Ge", "Ge", "Ge", "Ge", "Ge", "Ge", "Ge", "Ge", "Ge", "Ge", "Ge", "Ge", "Ge", "Ge", "Ge", "Ge", "Ge", "Ge", "Ge", "Ge", "Pt", "Pt", "Ge", "Ge", "Ge", "Ge", "Ge", "Pt", "Ge", "Pt", "Pt", "Pt", "Pt", "Pt", "V", "V", "V", "V", "V", "Pt", "Pt", "V", "Pt", "Pt", "V", "V", "V", "V", "Pt", "Pt", "V", "V", "Pt", "V", "Pt", "V", "Pt", "V", "Pt", "V", "Pt", "V", "Pt", "V", "Pt", "V", "Pt", "V", "Pt", "V", "Pt", "V", "Pt", "V", "Pt", "V", "Pt", "V", "Pt", "V", "Pt", "V", "Pt", "V", "Pt", "V", "Pt"], "cartesian_positions_angstrom": [[4.036, 1.708, -15.886], [8.019, 1.706, -15.885], [6.027, 11.106, -15.864], [2.013, 11.163, -15.852], [2.012, 3.539, -15.803], [2.012, 7.357, -15.75], [6.025, 3.609, -15.768], [8.021, 9.238, -15.703], [4.03, 9.238, -15.7], [4.06, 5.432, -15.695], [7.988, 5.433, -15.695], [6.025, 7.363, -15.661], [2.01, 5.365, -14.094], [2.013, 9.399, -14.072], [6.026, 9.445, -13.996], [6.028, 1.428, -13.97], [6.023, 5.354, -13.94], [3.891, 11.312, -13.936], [0.134, 11.31, -13.936], [3.968, 3.399, -13.817], [0.048, 3.399, -13.815], [0.033, 7.292, -13.687], [3.985, 7.292, -13.684], [2.011, 1.719, -13.168], [6.022, 3.186, -12.182], [6.023, 7.726, -12.202], [3.687, 5.217, -12.214], [0.336, 5.218, -12.214], [4.071, 9.758, -12.109], [7.98, 9.759, -12.107], [2.008, 8.022, -12.039], [2.012, 1.426, -10.46], [6.025, 1.476, -10.219], [4.006, 11.333, -10.142], [0.017, 11.335, -10.14], [6.021, 7.051, -9.86], [0.019, 5.689, -9.845], [3.997, 5.689, -9.846], [2.008, 7.103, -9.779], [2.009, 2.677, -8.19], [6.022, 2.762, -8.083], [4.029, 10.018, -8.05], [8.012, 10.019, -8.05], [6.02, 8.591, -7.981], [3.987, 4.139, -7.985], [0.03, 4.138, -7.984], [2.007, 8.643, -7.936], [6.02, 7.095, -6.02], [6.02, 1.419, -6.02], [2.007, 7.095, -6.02], [2.007, 1.419, -6.02], [0.0, 0.0, -6.02], [0.0, 5.676, -6.02], [4.013, 0.0, -6.02], [4.013, 5.676, -6.02], [0.0, 9.932, -4.013], [0.0, 4.257, -4.013], [4.013, 9.932, -4.013], [4.013, 4.257, -4.013], [2.007, 2.838, -4.013], [2.007, 8.514, -4.013], [6.02, 2.838, -4.013], [6.02, 8.514, -4.013], [2.007, 1.419, -2.007], [2.007, 7.095, -2.007], [6.02, 1.419, -2.007], [6.02, 7.095, -2.007], [4.013, 5.676, -2.007], [4.013, 0.0, -2.007], [0.0, 5.676, -2.007], [0.0, 0.0, -2.007], [4.013, 4.257, 0.0], [4.013, 9.932, 0.0], [0.0, 4.257, 0.0], [0.0, 9.932, 0.0], [6.02, 8.514, 0.0], [6.02, 2.838, 0.0], [2.007, 8.514, 0.0], [2.007, 2.838, 0.0], [6.02, 7.095, 2.007], [6.02, 1.419, 2.007], [2.007, 7.095, 2.007], [2.007, 1.419, 2.007], [0.0, 0.0, 2.007], [0.0, 5.676, 2.007], [4.013, 0.0, 2.007], [4.013, 5.676, 2.007], [0.0, 9.932, 4.013], [0.0, 4.257, 4.013], [4.013, 9.932, 4.013], [4.013, 4.257, 4.013], [2.007, 2.838, 4.013], [2.007, 8.514, 4.013], [6.02, 2.838, 4.013], [6.02, 8.514, 4.013], [2.007, 1.419, 6.02], [2.007, 7.095, 6.02], [6.02, 1.419, 6.02], [6.02, 7.095, 6.02], [4.013, 5.676, 6.02], [4.013, 0.0, 6.02], [0.0, 5.676, 6.02], [0.0, 0.0, 6.02], [6.014, 8.604, 7.91], [1.994, 8.621, 7.924], [0.018, 4.156, 8.007], [6.005, 2.777, 8.075], [4.033, 4.253, 8.069], [8.001, 10.018, 8.061], [2.052, 2.762, 8.097], [4.003, 10.008, 8.115], [2.03, 7.155, 9.834], [6.118, 7.189, 9.854], [0.052, 5.724, 9.866], [4.082, 5.834, 9.977], [6.054, 1.567, 10.248], [7.667, 10.953, 10.353], [2.142, 1.718, 10.386], [3.836, 10.657, 10.586], [6.858, 8.837, 11.533], [1.275, 8.461, 11.747], [1.621, 11.053, 11.781], [4.196, 1.417, 11.86], [6.345, 3.136, 12.186], [1.948, 3.312, 12.243], [0.092, 5.427, 12.316], [4.223, 8.914, 12.324], [4.113, 5.322, 12.35], [6.121, 5.253, 13.801], [0.042, 11.041, 13.838], [2.111, 5.311, 13.846], [6.187, 9.176, 13.861], [2.216, 9.138, 13.869], [2.13, 1.505, 13.918], [6.135, 1.455, 13.959], [4.126, 3.279, 14.006], [4.115, 11.089, 14.026], [0.115, 7.303, 14.005], [4.128, 7.201, 14.11], [0.101, 3.396, 14.143], [6.155, 7.197, 15.725], [2.084, 7.217, 15.746], [0.105, 5.297, 15.788], [2.124, 3.405, 15.8], [6.108, 3.409, 15.802], [4.12, 5.278, 15.811], [0.109, 1.489, 15.832], [0.121, 9.119, 15.822], [4.116, 1.504, 15.849], [2.163, 10.97, 15.817], [6.03, 10.958, 15.859], [4.13, 9.081, 15.867], [0.108, 7.186, 17.694], [6.126, 5.32, 17.671], [4.123, 7.186, 17.68], [2.116, 5.32, 17.671], [0.104, 10.964, 17.717], [6.158, 9.056, 17.68], [4.112, 10.962, 17.686], [2.095, 9.074, 17.678], [0.108, 3.417, 17.687], [6.149, 1.513, 17.706], [4.119, 3.419, 17.708], [2.092, 1.508, 17.7], [0.108, 9.072, 19.62], [6.13, 7.205, 19.564], [4.12, 9.07, 19.58], [2.112, 7.212, 19.56], [0.107, 1.508, 19.56], [6.129, 10.942, 19.57], [4.119, 1.504, 19.559], [2.109, 10.946, 19.574], [0.107, 5.313, 19.544], [6.128, 3.421, 19.563], [4.12, 5.319, 19.546], [2.111, 3.418, 19.56], [0.106, 10.952, 21.462], [6.118, 9.069, 21.489], [4.12, 10.929, 21.433], [2.121, 9.07, 21.49], [0.108, 3.417, 21.436], [6.122, 1.485, 21.429], [4.121, 3.416, 21.385], [2.119, 1.486, 21.431], [0.107, 7.192, 21.475], [6.122, 5.341, 21.428], [4.12, 7.208, 21.443], [2.119, 5.342, 21.424]]}, "structure_relaxed_in_r2scan": {"lattice_angstrom": [[8.027, 0.0, 0.0], [0.0, 11.351, 0.0], [-1.903, 1.699, 39.054]], "species": ["Pt", "Pt", "V", "V", "V", "V", "V", "Pt", "Pt", "Pt", "Pt", "V", "V", "V", "V", "Ge", "V", "Pt", "Pt", "Pt", "Pt", "Pt", "Pt", "Ge", "Ge", "Ge", "Ge", "Ge", "Ge", "Ge", "Ge", "Ge", "Ge", "Ge", "Ge", "Ge", "Ge", "Ge", "Ge", "Ge", "Ge", "Ge", "Ge", "Ge", "Ge", "Ge", "Ge", "Ge", "Ge", "Ge", "Ge", "Ge", "Ge", "Ge", "Ge", "Ge", "Ge", "Ge", "Ge", "Ge", "Ge", "Ge", "Ge", "Ge", "Ge", "Ge", "Ge", "Ge", "Ge", "Ge", "Ge", "Ge", "Ge", "Ge", "Ge", "Ge", "Ge", "Ge", "Ge", "Ge", "Ge", "Ge", "Ge", "Ge", "Ge", "Ge", "Ge", "Ge", "Ge", "Ge", "Ge", "Ge", "Ge", "Ge", "Ge", "Ge", "Ge", "Ge", "Ge", "Ge", "Ge", "Ge", "Ge", "Ge", "Ge", "Ge", "Ge", "Ge", "Ge", "Ge", "Ge", "Ge", "Ge", "Ge", "Ge", "Ge", "Ge", "Ge", "Ge", "Ge", "Ge", "Pt", "Pt", "Ge", "Ge", "Ge", "Ge", "Ge", "Pt", "Ge", "Pt", "Pt", "Pt", "Pt", "Pt", "V", "V", "V", "V", "V", "Pt", "Pt", "V", "Pt", "Pt", "V", "V", "V", "V", "Pt", "Pt", "V", "V", "Pt", "V", "Pt", "V", "Pt", "V", "Pt", "V", "Pt", "V", "Pt", "V", "Pt", "V", "Pt", "V", "Pt", "V", "Pt", "V", "Pt", "V", "Pt", "V", "Pt", "V", "Pt", "V", "Pt", "V", "Pt", "V", "Pt", "V", "Pt"], "cartesian_positions_angstrom": [[4.022, 1.732, -15.884], [8.021, 1.727, -15.884], [6.02, 11.095, -15.836], [2.007, 11.195, -15.815], [2.007, 3.515, -15.754], [2.007, 7.375, -15.693], [6.02, 3.623, -15.728], [7.991, 9.235, -15.7], [4.049, 9.235, -15.702], [4.087, 5.482, -15.678], [7.954, 5.482, -15.674], [6.021, 7.378, -15.592], [2.008, 5.391, -14.117], [2.009, 9.426, -14.06], [6.02, 9.48, -13.945], [6.022, 1.456, -13.94], [6.021, 5.371, -13.865], [3.89, 11.299, -13.969], [0.126, 11.297, -13.967], [3.978, 3.463, -13.823], [0.038, 3.46, -13.823], [0.059, 7.319, -13.668], [3.956, 7.318, -13.671], [2.009, 1.77, -13.199], [6.021, 3.258, -12.151], [6.019, 7.705, -12.203], [3.609, 5.227, -12.192], [0.407, 5.226, -12.193], [4.116, 9.793, -12.102], [7.926, 9.79, -12.102], [2.009, 8.096, -12.005], [2.007, 1.42, -10.476], [6.021, 1.462, -10.242], [3.995, 11.322, -10.113], [0.02, 11.321, -10.113], [6.02, 7.051, -9.864], [0.018, 5.692, -9.838], [3.996, 5.693, -9.837], [2.007, 7.107, -9.773], [2.007, 2.667, -8.185], [6.021, 2.756, -8.091], [4.035, 10.006, -8.035], [8.006, 10.006, -8.034], [6.021, 8.581, -7.98], [3.983, 4.129, -7.987], [0.031, 4.13, -7.987], [2.007, 8.645, -7.934], [6.02, 7.095, -6.02], [6.02, 1.419, -6.02], [2.007, 7.095, -6.02], [2.007, 1.419, -6.02], [0.0, 0.0, -6.02], [0.0, 5.676, -6.02], [4.013, 0.0, -6.02], [4.013, 5.676, -6.02], [0.0, 9.932, -4.013], [0.0, 4.257, -4.013], [4.013, 9.932, -4.013], [4.013, 4.257, -4.013], [2.007, 2.838, -4.013], [2.007, 8.514, -4.013], [6.02, 2.838, -4.013], [6.02, 8.514, -4.013], [2.007, 1.419, -2.007], [2.007, 7.095, -2.007], [6.02, 1.419, -2.007], [6.02, 7.095, -2.007], [4.013, 5.676, -2.007], [4.013, 0.0, -2.007], [0.0, 5.676, -2.007], [0.0, 0.0, -2.007], [4.013, 4.257, 0.0], [4.013, 9.932, 0.0], [0.0, 4.257, 0.0], [0.0, 9.932, 0.0], [6.02, 8.514, 0.0], [6.02, 2.838, 0.0], [2.007, 8.514, 0.0], [2.007, 2.838, 0.0], [6.02, 7.095, 2.007], [6.02, 1.419, 2.007], [2.007, 7.095, 2.007], [2.007, 1.419, 2.007], [0.0, 0.0, 2.007], [0.0, 5.676, 2.007], [4.013, 0.0, 2.007], [4.013, 5.676, 2.007], [0.0, 9.932, 4.013], [0.0, 4.257, 4.013], [4.013, 9.932, 4.013], [4.013, 4.257, 4.013], [2.007, 2.838, 4.013], [2.007, 8.514, 4.013], [6.02, 2.838, 4.013], [6.02, 8.514, 4.013], [2.007, 1.419, 6.02], [2.007, 7.095, 6.02], [6.02, 1.419, 6.02], [6.02, 7.095, 6.02], [4.013, 5.676, 6.02], [4.013, 0.0, 6.02], [0.0, 5.676, 6.02], [0.0, 0.0, 6.02], [6.03, 8.595, 7.916], [1.994, 8.612, 7.928], [0.008, 4.155, 8.013], [6.008, 2.763, 8.084], [4.039, 4.241, 8.059], [8.012, 10.021, 8.062], [2.046, 2.772, 8.091], [4.015, 9.991, 8.084], [2.022, 7.134, 9.819], [6.11, 7.183, 9.856], [0.036, 5.713, 9.875], [4.078, 5.821, 9.952], [6.109, 1.586, 10.287], [7.695, 10.933, 10.371], [2.178, 1.77, 10.406], [3.814, 10.631, 10.554], [6.863, 8.805, 11.556], [1.328, 8.506, 11.708], [1.659, 11.084, 11.81], [4.214, 1.347, 11.847], [6.418, 3.133, 12.204], [1.806, 3.304, 12.234], [0.075, 5.432, 12.318], [4.227, 8.886, 12.29], [4.114, 5.428, 12.333], [6.096, 5.216, 13.816], [0.007, 11.046, 13.829], [2.129, 5.263, 13.839], [6.169, 9.163, 13.88], [2.19, 9.148, 13.871], [2.131, 1.52, 13.91], [6.117, 1.471, 13.971], [4.115, 3.291, 13.995], [4.122, 11.074, 13.989], [0.099, 7.341, 13.946], [4.136, 7.2, 14.093], [0.093, 3.388, 14.184], [6.15, 7.178, 15.721], [2.08, 7.207, 15.718], [0.102, 5.346, 15.74], [2.15, 3.401, 15.804], [6.072, 3.404, 15.817], [4.114, 5.298, 15.768], [0.106, 1.476, 15.801], [0.118, 9.12, 15.772], [4.109, 1.51, 15.805], [2.182, 10.981, 15.823], [6.008, 10.969, 15.868], [4.13, 9.077, 15.808], [0.104, 7.198, 17.648], [6.138, 5.317, 17.669], [4.116, 7.198, 17.62], [2.103, 5.322, 17.656], [0.099, 10.96, 17.726], [6.164, 9.048, 17.659], [4.108, 10.939, 17.668], [2.086, 9.067, 17.653], [0.106, 3.404, 17.646], [6.15, 1.518, 17.711], [4.115, 3.42, 17.725], [2.095, 1.512, 17.701], [0.107, 9.071, 19.596], [6.121, 7.209, 19.546], [4.119, 9.07, 19.534], [2.116, 7.214, 19.537], [0.105, 1.513, 19.543], [6.111, 10.927, 19.549], [4.12, 1.496, 19.568], [2.119, 10.932, 19.551], [0.105, 5.32, 19.549], [6.126, 3.427, 19.562], [4.118, 5.318, 19.549], [2.105, 3.428, 19.554], [0.104, 10.957, 21.439], [6.139, 9.06, 21.464], [4.118, 10.941, 21.42], [2.099, 9.061, 21.461], [0.106, 3.427, 21.394], [6.132, 1.465, 21.404], [4.118, 3.444, 21.353], [2.104, 1.47, 21.404], [0.106, 7.204, 21.459], [6.128, 5.36, 21.414], [4.119, 7.188, 21.452], [2.109, 5.363, 21.408]]}}], "notes_on_the_results": {"notes": ["in 1 of its 4 cells the two crystals have mixed, so the interface isn't abrupt: the barrier there is that of the mixed layer found, and not of the contact's own crystal and face, and the interface energy includes the heat of that reaction, as far as this thin cell and short search let it go", "the search could add or remove atoms at the chemical potentials given, as if from a reservoir, and the interface energy includes what that gained; had the two crystals been their only source, with pure elements left over, the same cells would give 1.19 J/m², or less if those elements reacted in turn"]}, "run_times": ["structure search with the learned potential PET-MAD, 7 runs (94 to 203 atoms): 443 to 1,173 s each on 16 vCPUs (AMD EPYC).", "r²SCAN relaxation in our DFT code, 4 runs (188 to 203 atoms): 136 to 319 s each on 60 vCPUs (AMD EPYC, Intel Xeon).", "r²SCAN single point in our DFT code (203 atoms): 719 s on 60 vCPUs (Intel Xeon).", "r²SCAN single point in our DFT code, 3 runs (188 to 203 atoms): 107 to 186 s each on 60 vCPUs (AMD EPYC, Intel Xeon)."]}